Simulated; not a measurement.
{"series": "The ions of HfCp(OMe)ₙ, in the gas", "what_changes": "the number of OMe ligands, n", "about": "These values are gathered from the members' own records, and the series may have further members that aren't given here. A pair of members is compared in the methods that have both. The methods disagree on it if two put it in opposite orders, each by more than any stated margin, and it's otherwise too close to tell if one is within that margin. Signs are counted likewise. A percentage is null where the mean size is within the margin. Agreement between methods doesn't show that they're right.", "quantities": [{"quantity": "the vertical ionisation energy, in eV", "methods_and_checks": ["Single points in PySCF, in a triple-zeta basis with diffuse functions (quadruple zeta for CCSD(T)), on ωB97X-D3(BJ) structures, with a shared spin–orbit shift and, unless the value is vertical, zero-point energy. A member may never have been made. The check that follows covers only the members that are marked as within it. On 24 measured vertical ionisation energies of transition metals' compounds (d⁰ and d¹⁰ halides and oxides, metallocenes and two carbonyls), ωB97M-V is off by a mean of 0.22 eV (2.3%), which passes the limit of 5% that was set beforehand, as do its trends."], "members": [{"member": "HfCp", "note": "In ωB97M-V, HfCp⁺ at the neutral's structure is a mixture of spins (⟨S²⟩ is 0.57, against 0.00 for a pure singlet), and no energy is corrected for that. In the reference determinant of CCSD(T), HfCp is a mixture of spins (⟨S²⟩ is 0.97, against 0.75 for a pure doublet), which makes CCSD(T) and B2GP-PLYP-D3(BJ) less sure.", "ωB97M-V": 6.02, "PBE0-D3(BJ)": 5.97, "r²SCAN-D4": 5.97, "B2GP-PLYP-D3(BJ)": 5.98, "CCSD(T)": 6.2}, {"member": "HfCp(OMe)", "note": "In ωB97M-V, HfCp(OMe) is a mixture of spins (⟨S²⟩ is 0.26, against 0.00 for a pure singlet), and no energy is corrected for that.", "ωB97M-V": 6.29, "PBE0-D3(BJ)": 6.18, "r²SCAN-D4": 6.37, "B2GP-PLYP-D3(BJ)": 6.1, "CCSD(T)": 6.23}, {"member": "HfCp(OMe)2", "ωB97M-V": 5.72, "PBE0-D3(BJ)": 5.77, "r²SCAN-D4": 5.85, "B2GP-PLYP-D3(BJ)": 5.68}, {"member": "HfCp(OMe)3", "ωB97M-V": 8.84, "PBE0-D3(BJ)": 8.47, "r²SCAN-D4": 8.13, "B2GP-PLYP-D3(BJ)": 8.83}], "agreement": {"margin": 0.05, "all methods": {"on_each_member's_sign": {"agree": 4, "disagree": 0}, "on_each_pair's_order": {"agree": 5, "disagree": 0, "too_close_to_tell": 1}}, "PBE0-D3(BJ) against ωB97M-V": {"on_each_member's_sign": {"agree": 4, "disagree": 0}, "on_each_pair's_order": {"agree": 6, "disagree": 0}, "mean_difference": -0.12, "mean_absolute_difference_as_percent_of_the_mean_size": 2.2, "mean_absolute_difference_in_changes_between_members_as_percent_of_their_mean_size": 13.7}, "r²SCAN-D4 against ωB97M-V": {"on_each_member's_sign": {"agree": 4, "disagree": 0}, "on_each_pair's_order": {"agree": 6, "disagree": 0}, "mean_difference": -0.137, "mean_absolute_difference_as_percent_of_the_mean_size": 3.6, "mean_absolute_difference_in_changes_between_members_as_percent_of_their_mean_size": 27.5}, "B2GP-PLYP-D3(BJ) against ωB97M-V": {"on_each_member's_sign": {"agree": 4, "disagree": 0}, "on_each_pair's_order": {"agree": 6, "disagree": 0}, "mean_difference": -0.07, "mean_absolute_difference_as_percent_of_the_mean_size": 1.0, "mean_absolute_difference_in_changes_between_members_as_percent_of_their_mean_size": 5.6}, "CCSD(T) against ωB97M-V": {"on_each_member's_sign": {"agree": 2, "disagree": 0}, "on_each_pair's_order": {"agree": 0, "disagree": 0, "too_close_to_tell": 1}, "mean_difference": 0.06, "mean_absolute_difference_as_percent_of_the_mean_size": 1.9, "mean_absolute_difference_in_changes_between_members_as_percent_of_their_mean_size": 88.9}}}, {"quantity": "the adiabatic ionisation energy, in eV", "methods_and_checks": ["Single points in PySCF, in a triple-zeta basis with diffuse functions (quadruple zeta for CCSD(T)), on ωB97X-D3(BJ) structures, with a shared spin–orbit shift and, unless the value is vertical, zero-point energy. A member may never have been made. Each ion has the lowest form that any start reached. Other isomers weren't searched for, and may lie lower. The check that follows covers only the members that are marked as within it. On 23 measured adiabatic ionisation energies of transition metals' compounds (small oxides, carbonyls, Cp compounds and three monofluorides), ωB97M-V is off by a mean of 0.22 eV (2.9%), which passes the limit of 5% that was set beforehand, as do its trends."], "members": [{"member": "HfCp", "note": "The methods disagree on the spin of HfCp⁺: the triplet is lower in PBE0-D3(BJ) and r²SCAN-D4, by up to 0.08 eV. The relaxed HfCp⁺ is taken as the singlet in every method. In the reference determinant of CCSD(T), HfCp is a mixture of spins (⟨S²⟩ is 0.97, against 0.75 for a pure doublet), which makes CCSD(T) and B2GP-PLYP-D3(BJ) less sure. Its own record has more doubts.", "ωB97M-V": 5.97, "PBE0-D3(BJ)": 5.9, "r²SCAN-D4": 5.9, "B2GP-PLYP-D3(BJ)": 5.93, "CCSD(T)": 6.16}, {"member": "HfCp(OMe)", "note": "In ωB97M-V, HfCp(OMe) is a mixture of spins (⟨S²⟩ is 0.26, against 0.00 for a pure singlet), and no energy is corrected for that.", "ωB97M-V": 5.97, "PBE0-D3(BJ)": 5.78, "r²SCAN-D4": 5.77, "B2GP-PLYP-D3(BJ)": 5.82, "CCSD(T)": 5.95}, {"member": "HfCp(OMe)2", "ωB97M-V": 5.59, "PBE0-D3(BJ)": 5.65, "r²SCAN-D4": 5.72, "B2GP-PLYP-D3(BJ)": 5.57}, {"member": "HfCp(OMe)3", "ωB97M-V": 8.07, "PBE0-D3(BJ)": 7.94, "r²SCAN-D4": 7.77, "B2GP-PLYP-D3(BJ)": 8.05}], "agreement": {"margin": 0.05, "all methods": {"on_each_member's_sign": {"agree": 4, "disagree": 0}, "on_each_pair's_order": {"agree": 4, "disagree": 0, "too_close_to_tell": 2}}, "PBE0-D3(BJ) against ωB97M-V": {"on_each_member's_sign": {"agree": 4, "disagree": 0}, "on_each_pair's_order": {"agree": 5, "disagree": 0, "too_close_to_tell": 1}, "mean_difference": -0.0825, "mean_absolute_difference_as_percent_of_the_mean_size": 1.8, "mean_absolute_difference_in_changes_between_members_as_percent_of_their_mean_size": 10.9}, "r²SCAN-D4 against ωB97M-V": {"on_each_member's_sign": {"agree": 4, "disagree": 0}, "on_each_pair's_order": {"agree": 4, "disagree": 0, "too_close_to_tell": 2}, "mean_difference": -0.11, "mean_absolute_difference_as_percent_of_the_mean_size": 2.7, "mean_absolute_difference_in_changes_between_members_as_percent_of_their_mean_size": 19.1}, "B2GP-PLYP-D3(BJ) against ωB97M-V": {"on_each_member's_sign": {"agree": 4, "disagree": 0}, "on_each_pair's_order": {"agree": 5, "disagree": 0, "too_close_to_tell": 1}, "mean_difference": -0.0575, "mean_absolute_difference_as_percent_of_the_mean_size": 0.9, "mean_absolute_difference_in_changes_between_members_as_percent_of_their_mean_size": 5.5}, "CCSD(T) against ωB97M-V": {"on_each_member's_sign": {"agree": 2, "disagree": 0}, "on_each_pair's_order": {"agree": 0, "disagree": 0, "too_close_to_tell": 1}, "mean_difference": 0.085, "mean_absolute_difference_as_percent_of_the_mean_size": 1.8, "mean_absolute_difference_in_changes_between_members_as_percent_of_their_mean_size": null}}}, {"quantity": "the adiabatic electron affinity, in eV", "methods_and_checks": ["Single points in PySCF, in a triple-zeta basis with diffuse functions (quadruple zeta for CCSD(T)), on ωB97X-D3(BJ) structures, with a shared spin–orbit shift and, unless the value is vertical, zero-point energy. A member may never have been made. Each ion has the lowest form that any start reached. Other isomers weren't searched for, and may lie lower. The check that follows covers only the members that are marked as within it. On 36 measured adiabatic electron affinities of transition metals' compounds (mostly oxides and carbonyls, with only two halides), ωB97M-V is off by a mean of 0.20 eV (9.8%), which passes the limit of 12% that was set beforehand, as do its trends."], "members": [{"member": "HfCp", "note": "HfCp⁻ holds its electron so weakly that more diffuse functions might bind it markedly more. In the reference determinant of CCSD(T), HfCp is a mixture of spins (⟨S²⟩ is 0.97, against 0.75 for a pure doublet), which makes CCSD(T) and B2GP-PLYP-D3(BJ) less sure. Its own record has more doubts.", "ωB97M-V": 0.23, "PBE0-D3(BJ)": 0.49, "r²SCAN-D4": 0.54, "B2GP-PLYP-D3(BJ)": 0.29, "CCSD(T)": 0.39}, {"member": "HfCp(OMe)", "note": "In ωB97M-V, HfCp(OMe) is a mixture of spins (⟨S²⟩ is 0.26, against 0.00 for a pure singlet), and no energy is corrected for that. In the reference determinant of B2GP-PLYP-D3(BJ), HfCp(OMe)⁻ is a mixture of spins (⟨S²⟩ is 0.94, against 0.75 for a pure doublet), which makes B2GP-PLYP-D3(BJ) less sure.", "ωB97M-V": 0.2, "PBE0-D3(BJ)": 0.29, "r²SCAN-D4": 0.34, "B2GP-PLYP-D3(BJ)": 0.28, "CCSD(T)": 0.37}, {"member": "HfCp(OMe)2", "note": "In ωB97M-V the anion lies above the neutral and a free electron, so it's at best metastable. HfCp(OMe)2⁻ holds its electron so weakly that more diffuse functions might bind it markedly more.", "ωB97M-V": -0.01, "PBE0-D3(BJ)": 0.0, "r²SCAN-D4": -0.01, "B2GP-PLYP-D3(BJ)": 0.11}, {"member": "HfCp(OMe)3", "note": "In ωB97M-V the anion lies above the neutral and a free electron, so it's at best metastable.", "ωB97M-V": -0.82, "PBE0-D3(BJ)": -0.8, "r²SCAN-D4": -0.7, "B2GP-PLYP-D3(BJ)": -0.89}], "agreement": {"margin": 0.05, "all methods": {"on_each_member's_sign": {"agree": 3, "disagree": 0, "too_close_to_tell": 1}, "on_each_pair's_order": {"agree": 5, "disagree": 0, "too_close_to_tell": 1}}, "PBE0-D3(BJ) against ωB97M-V": {"on_each_member's_sign": {"agree": 3, "disagree": 0, "too_close_to_tell": 1}, "on_each_pair's_order": {"agree": 5, "disagree": 0, "too_close_to_tell": 1}, "mean_difference": 0.095, "mean_absolute_difference_as_percent_of_the_mean_size": 30.2, "mean_absolute_difference_in_changes_between_members_as_percent_of_their_mean_size": 24.4}, "r²SCAN-D4 against ωB97M-V": {"on_each_member's_sign": {"agree": 3, "disagree": 0, "too_close_to_tell": 1}, "on_each_pair's_order": {"agree": 5, "disagree": 0, "too_close_to_tell": 1}, "mean_difference": 0.143, "mean_absolute_difference_as_percent_of_the_mean_size": 45.2, "mean_absolute_difference_in_changes_between_members_as_percent_of_their_mean_size": 28.3}, "B2GP-PLYP-D3(BJ) against ωB97M-V": {"on_each_member's_sign": {"agree": 3, "disagree": 0, "too_close_to_tell": 1}, "on_each_pair's_order": {"agree": 5, "disagree": 0, "too_close_to_tell": 1}, "mean_difference": 0.0475, "mean_absolute_difference_as_percent_of_the_mean_size": 26.2, "mean_absolute_difference_in_changes_between_members_as_percent_of_their_mean_size": 17.6}, "CCSD(T) against ωB97M-V": {"on_each_member's_sign": {"agree": 2, "disagree": 0}, "on_each_pair's_order": {"agree": 0, "disagree": 0, "too_close_to_tell": 1}, "mean_difference": 0.165, "mean_absolute_difference_as_percent_of_the_mean_size": 76.7, "mean_absolute_difference_in_changes_between_members_as_percent_of_their_mean_size": null}}}, {"quantity": "the peak of the total cross section for ionisation by electrons, in Å²", "methods_and_checks": ["The binary-encounter-Bethe (BEB) model, on PySCF's Hartree–Fock orbitals with its threshold moved to DFT's ionisation energy, or on G₀W₀'s levels from ωB97X-D3(BJ). Both have core potentials beyond Ne. On 1 measured peak cross section of a transition metal's compound, BEB on Hartree–Fock's levels is off by 0.30 Å² (2.0%), but that is too few to judge."], "members": [{"member": "HfCp", "note": "In the reference determinant of CCSD(T), HfCp is a mixture of spins (⟨S²⟩ is 0.97, against 0.75 for a pure doublet), which makes CCSD(T) and B2GP-PLYP-D3(BJ) less sure.", "BEB on Hartree–Fock's levels": 17.2, "BEB on G₀W₀'s levels": 18.9}, {"member": "HfCp(OMe)", "note": "In ωB97M-V, HfCp(OMe) is a mixture of spins (⟨S²⟩ is 0.26, against 0.00 for a pure singlet), and no energy is corrected for that.", "BEB on Hartree–Fock's levels": 20.6, "BEB on G₀W₀'s levels": 23.2}, {"member": "HfCp(OMe)2", "BEB on Hartree–Fock's levels": 23.9, "BEB on G₀W₀'s levels": 27.4}, {"member": "HfCp(OMe)3", "BEB on Hartree–Fock's levels": 27.0, "BEB on G₀W₀'s levels": 31.3}], "agreement": {"BEB on G₀W₀'s levels against BEB on Hartree–Fock's levels": {"on_each_member's_sign": {"agree": 4, "disagree": 0}, "on_each_pair's_order": {"agree": 6, "disagree": 0}, "mean_difference": 3.02, "mean_absolute_difference_as_percent_of_the_mean_size": 13.6, "mean_absolute_difference_in_changes_between_members_as_percent_of_their_mean_size": 26.6}}}, {"quantity": "the mean static electronic polarisability, in Å³", "methods_and_checks": ["ωB97M-V without its VV10 term, in PySCF, with all electrons in x2c-TZVPPall and diffuse functions. The polarisability is the electronic part alone, from the dipole in small static fields. The check that follows covers only the members that are marked as within it. On 16 measured polarisabilities (of hydrides, halides, three metallocenes and OsO4), ωB97M-V is off by a mean of 0.31 Å³ (3.6%), which passes the limit of 6% that was set beforehand, as do its trends."], "members": [{"member": "HfCp", "note": "In the reference determinant of CCSD(T), HfCp is a mixture of spins (⟨S²⟩ is 0.97, against 0.75 for a pure doublet), which makes CCSD(T) and B2GP-PLYP-D3(BJ) less sure.", "ωB97M-V": 20.7}, {"member": "HfCp(OMe)", "note": "In ωB97M-V, HfCp(OMe) is a mixture of spins (⟨S²⟩ is 0.26, against 0.00 for a pure singlet), and no energy is corrected for that.", "ωB97M-V": 19.6}, {"member": "HfCp(OMe)2", "ωB97M-V": 20.0}, {"member": "HfCp(OMe)3", "ωB97M-V": 21.2}]}]}